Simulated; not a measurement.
{"formula": "ScMnPdPt", "space_group": "Pmmm", "property": "altermagnetism and spin splitting", "method": {"name": "r²SCAN", "program": "dft", "known_error": "Its classing of a given order agreed with a second analysis for all 137 antiferromagnets in our tests, so it is as sure as the calculated order and structure."}, "notes": ["The values leave out spin–orbit coupling.", "The remaining notes are on the crystal's structure and ground state.", "r²SCAN can give a metal moments that are too large, or that the real one lacks, and can choose the wrong order."], "values": {"is_altermagnet": false, "largest_spin_moment_within_a_sphere_μB": 4.06}, "structure": {"cell": {"a": 3.539, "b": 4.257, "c": 4.269}, "sites": [["Sc", "1a", 0, 0, 0], ["Mn", "1g", 0, 0.5, 0.5], ["Pd", "1f", 0.5, 0.5, 0], ["Pt", "1d", 0.5, 0, 0.5]], "relaxed_in": "r²SCAN", "starting_structure": "a calculated one from the Alexandria database"}, "ground_state": {"method": "r²SCAN", "program": "dft", "energy_above_hull_meV_per_atom": 37, "magnetic_order": "antiferromagnetic"}, "notes_on_the_results": {"notes": ["In the calculated order, spins are parallel out to 3.54 Å, and opposed in all of the Mn–Mn pairs at 4.26 Å and in all at 5.54 Å. The real crystal's pattern can be another.", "It isn't an altermagnet, since a translation takes one spin's atoms to the other's, which makes the two spins' bands the same at every k-point. None of the orders that were searched is one."]}}